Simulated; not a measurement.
{"material": "F-43m ZnS(110) on I4/mmm XeF₂(110)", "family": "junctions of semiconductors and insulators", "design": {"substrate": "XeF2", "film": "ZnS", "fit": 1}, "method": "One abrupt interface between two stoichiometric slabs in vacuum, at 0 K, with the film strained to the substrate. Indices are on the axes of each space group's standard setting. Each crystal was relaxed beforehand in r²SCAN+rVV10 in VASP. The learned potential PET-MAD ranked its faces and endings, and with D3 chose the arrangement, and but for magnetic metals and some other magnets set the film's thinning and inner displacements and each slab's far face, which DFT holds as they are. r²SCAN+rVV10 in our DFT code (PAW, 480 eV, dipole correction) relaxed up to 6 Å on each side of the interface, and the same atoms of each slab alone, for up to three pairs of endings. The values are those of the pair with the highest work of separation less the cost of its two cuts, which is the potential's less what the bare slabs gain in DFT. Band edges are those of the unstrained bulk crystals in HSE06, plus any spin–orbit shift from r²SCAN in VASP, lined up by the atoms' potentials in each slab's middle, and followed to the interface along any field there.", "check_against_measurements": {"summary": "The valence offsets were compared with published measurements on 103 pairs, whatever face was measured, and the conduction offsets on 40, many of them derived from measured gaps. They were 0.91 and 0.93 eV off (root mean square). Half of the valence offsets were within 0.38 eV, but 19 missed by over 1 eV, and the worst by 3.9 eV. Sorted afterwards, those with a face that is said to be made neutral by a partly filled plane, or with a warning of a field, did no better than predicting no change, and those with a gap of over 6 eV were about 1.2 eV off. The work and the dipole are unchecked. About a fifth of the library was added after this comparison: most of its magnets, ordered alloys and semimetals, every crystal of over 24 atoms, and those with Pr, Nd or a noble gas.", "properties": {"valence offset": {"bar": "missed, with a mean error in a change of 0.92 eV, against a bar of 0.35 and 1.76 for predicting no change", "least_change_taken_as_resolved": "0.95 eV"}, "conduction offset": {"bar": "missed, with a mean error in a change of 0.70 eV, against a bar of 0.35 and 1.42 for predicting no change", "least_change_taken_as_resolved": "0.95 eV"}}}, "known_limit": "Our DFT code often warns that a k-mesh, which is shifted off Γ, lacks the crystal's symmetry. For 107 bulk crystals with that warning, the HSE06 gaps were within 0.1 eV of VASP's. Its effect on the slabs is untested.", "warnings": ["Nothing tests how far the two crystals would react in time, or whether this interface could be grown. Other faces, endings or oxygen contents can give very different values."], "caution": "Some of these results are doubtful; see the notes after them.", "substrate": {"formula": "XeF2", "space_group": "I4/mmm", "lattice_lengths_A": [4.113, 4.113, 7.028], "face": "(110)", "cells_in_the_ending": 1, "outer_planes_before_relaxing": "XeF₂, XeF₂ at 2.9 Å", "on_the_relaxed_bare_face": "each element's outermost atom lies at a depth of 0.0 Å for F and 0.0 Å for Xe", "hse06_gap_eV": 3.88, "r2scan_rvv10_gap_without_spin_orbit_coupling_eV": 2.94, "spin_orbit_coupling_included": true, "bare_ionisation_energy_eV": 7.85, "bare_electron_affinity_eV": 3.97}, "film": {"formula": "ZnS", "space_group": "F-43m", "lattice_lengths_A": [5.37, 5.37, 5.37], "face": "(110)", "cells_in_the_ending": 1, "outer_planes_before_relaxing": "ZnS, ZnS at 1.9 Å", "on_the_relaxed_bare_face": "each element's outermost atom lies at a depth of 0.0 Å for S and 0.6 Å for Zn", "note": "The lattice lengths are the unstrained crystal's, and the bare levels the strained film's.", "hse06_gap_eV": 3.4, "r2scan_rvv10_gap_without_spin_orbit_coupling_eV": 2.7, "spin_orbit_coupling_included": true, "bare_ionisation_energy_eV": 6.79, "bare_electron_affinity_eV": 3.38}, "fit": "4 cells of ZnS(110) on 4 of XeF₂(110), with [1-11] along [1-11], in 81.8 Å² and 164 atoms; the film is strained by +2.5% and −2.2% in the plane and −0.3% along its normal", "values": {"valence_offset_eV": 1.92, "conduction_offset_eV": 1.45, "work_of_separation_J_per_m2": 0.19, "shortest_distance_across_A": 2.19, "interface_dipole_eV": 0.86, "alignment": "staggered (type II), with the lower conduction edge in XeF₂ and the higher valence edge in ZnS"}, "standard_errors": {}, "definitions": {"valence_offset_eV": "The film's valence edge less the substrate's.", "conduction_offset_eV": "The film's conduction edge less the substrate's.", "work_of_separation_J_per_m2": "The energy to part the interface into two relaxed slabs, with the film still strained.", "shortest_distance_across_A": "The shortest distance between an atom of the substrate and one of the film.", "interface_dipole_eV": "How far joining raises the film's levels against the substrate's, from where a common vacuum level puts them."}, "search": ["the learned potential PET-MAD, with D3's dispersion, relaxed 32 placings, and has a work of separation of 0.31 J/m² for this one", "XeF₂ ends, before relaxing and in one cell of its face, in XeF₂, XeF₂ at 2.9 Å", "ZnS ends, before relaxing and in one cell of its face, in ZnS, ZnS at 1.9 Å"], "other_endings": [], "bonding": "shortest distance across 2.19 Å (Zn–F, the film's atom first); contacts within 1.17 times their covalent radii and 0.7 Å of both atoms' shortest: none", "structure": {"cell_A": [[-9.122, 0.0, 0.0], [-2.855, -8.962, 0.0], [0.0, 0.0, 51.84]], "symbols": "Xe F F Xe F F Xe F F Xe F F Xe F F Xe F F Xe F F Xe F F Xe F F Xe F F Xe F F Xe F F Xe F F Xe F F Xe F F Xe F F Xe F F Xe F F Xe F F Xe F F Xe F F Xe F F Xe F F Xe F F Xe F F Xe F F Xe F F Xe F F Zn S Zn S Zn S Zn S Zn S Zn S Zn S Zn S Zn S Zn S Zn S Zn S Zn S Zn S Zn S Zn S Zn S Zn S Zn S Zn S Zn S Zn S Zn S Zn S Zn S Zn S Zn S Zn S Zn S Zn S Zn S Zn S Zn S Zn S Zn S Zn S Zn S Zn S Zn S Zn S", "substrate_atoms": 84, "positions_from_the_learned_potential_A": [[-3.71, -4.48, 6.7], [-5.27, -3.19, 6.69], [-7.57, -1.29, 6.66], [-6.42, -2.24, 9.7], [-7.98, -0.95, 9.68], [-4.85, -3.53, 9.69], [-3.71, -4.48, 12.68], [-5.27, -3.19, 12.68], [-7.56, -1.29, 12.68], [-6.42, -2.24, 15.58], [-7.97, -0.95, 15.58], [-4.86, -3.53, 15.58], [-3.71, -4.48, 18.49], [-5.27, -3.19, 18.49], [-7.56, -1.29, 18.49], [-6.44, -2.25, 21.38], [-8.0, -0.94, 21.55], [-4.87, -3.52, 21.23], [-8.17, -4.77, 25.18], [-5.2, -3.52, 23.87], [-7.68, -1.54, 24.54], [-8.27, -4.48, 6.7], [-9.84, -3.19, 6.69], [-3.0, -1.29, 6.66], [-1.86, -2.24, 9.7], [-3.42, -0.95, 9.68], [-9.42, -3.53, 9.69], [-8.27, -4.48, 12.68], [-9.83, -3.19, 12.68], [-3.0, -1.29, 12.68], [-1.85, -2.24, 15.58], [-3.41, -0.95, 15.58], [-9.42, -3.53, 15.58], [-8.27, -4.48, 18.49], [-9.83, -3.19, 18.49], [-3.0, -1.29, 18.49], [-1.88, -2.27, 21.52], [-3.44, -0.96, 21.51], [-9.43, -3.56, 21.62], [-3.98, -4.64, 24.97], [-9.5, -3.55, 26.25], [-3.07, -1.54, 24.54], [-2.86, -8.96, 6.7], [-4.42, -7.67, 6.69], [-6.71, -5.77, 6.66], [-5.57, -6.72, 9.7], [-7.13, -5.43, 9.68], [-4.0, -8.02, 9.69], [-2.86, -8.96, 12.68], [-4.41, -7.67, 12.68], [-6.71, -5.77, 12.68], [-5.56, -6.72, 15.58], [-7.12, -5.43, 15.58], [-4.0, -8.01, 15.58], [-2.86, -8.96, 18.49], [-4.41, -7.67, 18.49], [-6.71, -5.77, 18.49], [-5.55, -6.71, 21.49], [-7.11, -5.42, 21.48], [-3.98, -8.01, 21.53], [-4.61, -0.21, 24.51], [-4.44, -7.77, 24.48], [-6.85, -5.96, 24.28], [-7.42, -8.96, 6.7], [-8.98, -7.67, 6.69], [-2.15, -5.77, 6.66], [-10.13, -6.72, 9.7], [-2.57, -5.43, 9.68], [-8.56, -8.02, 9.69], [-7.42, -8.96, 12.68], [-8.97, -7.67, 12.68], [-2.15, -5.77, 12.68], [-10.12, -6.72, 15.58], [-2.56, -5.43, 15.58], [-8.57, -8.01, 15.58], [-7.42, -8.96, 18.49], [-8.97, -7.67, 18.49], [-2.15, -5.77, 18.49], [-10.09, -6.73, 21.61], [-2.54, -5.44, 21.81], [-8.53, -8.02, 21.5], [-0.07, -0.17, 24.45], [-9.02, -7.85, 24.53], [-2.86, -5.75, 26.37], [-9.78, -6.04, 44.6], [-8.93, -4.05, 45.18], [-6.64, -0.77, 43.25], [-8.82, -7.49, 43.15], [-9.57, -6.35, 41.25], [-2.76, -6.35, 41.3], [-9.63, -3.0, 39.39], [-8.81, -7.49, 39.39], [-9.56, -6.36, 37.49], [-8.88, -4.13, 37.49], [-6.64, -0.76, 35.6], [-8.81, -7.49, 35.6], [-9.56, -6.36, 33.71], [-2.75, -6.37, 33.71], [-6.65, -0.73, 31.84], [-8.82, -7.46, 31.81], [-9.55, -6.36, 29.83], [-2.74, -6.38, 29.94], [-6.84, -0.46, 28.48], [-8.82, -7.44, 27.93], [-6.78, -3.8, 44.6], [-5.94, -1.81, 45.18], [-6.5, -7.49, 43.25], [-5.82, -5.25, 43.15], [-6.57, -4.11, 41.25], [-8.89, -4.11, 41.3], [-6.64, -0.76, 39.39], [-5.82, -5.25, 39.39], [-6.57, -4.12, 37.49], [-5.89, -1.89, 37.49], [-6.5, -7.48, 35.6], [-5.82, -5.25, 35.6], [-6.57, -4.12, 33.71], [-8.88, -4.13, 33.71], [-6.5, -7.45, 31.84], [-5.83, -5.23, 31.82], [-6.58, -4.12, 29.86], [-8.89, -4.11, 29.87], [-6.68, -7.19, 28.5], [-5.82, -5.2, 27.99], [-3.79, -1.56, 44.6], [-5.8, -8.53, 45.18], [-3.51, -5.25, 43.25], [-2.83, -3.01, 43.15], [-3.58, -1.87, 41.25], [-5.9, -1.87, 41.3], [-6.5, -7.48, 39.39], [-2.82, -3.01, 39.39], [-3.57, -1.88, 37.49], [-5.75, -8.61, 37.49], [-3.5, -5.24, 35.6], [-2.82, -3.01, 35.6], [-3.57, -1.88, 33.71], [-5.89, -1.89, 33.71], [-3.51, -5.23, 31.81], [-2.82, -3.0, 31.83], [-3.57, -1.9, 29.89], [-5.89, -1.89, 29.98], [-3.55, -5.04, 28.26], [-2.94, -2.88, 27.96], [-3.65, -8.28, 44.6], [-2.8, -6.29, 45.18], [-9.64, -3.01, 43.25], [-8.96, -0.77, 43.15], [-3.44, -8.59, 41.25], [-5.76, -8.59, 41.3], [-3.5, -5.24, 39.39], [-8.95, -0.77, 39.39], [-3.43, -8.6, 37.49], [-2.75, -6.37, 37.49], [-9.63, -3.0, 35.6], [-8.95, -0.77, 35.6], [-3.43, -8.6, 33.71], [-5.75, -8.61, 33.71], [-9.62, -3.01, 31.79], [-8.96, -0.76, 31.83], [-3.43, -8.62, 29.87], [-5.74, -8.62, 29.99], [-9.82, -2.77, 28.19], [-8.98, -0.68, 27.97]], "relaxed_positions_A": [[-3.71, -4.48, 6.7], [-5.27, -3.19, 6.69], [-7.57, -1.29, 6.66], [-6.42, -2.24, 9.7], [-7.98, -0.95, 9.68], [-4.85, -3.53, 9.69], [-3.71, -4.48, 12.68], [-5.27, -3.19, 12.68], [-7.56, -1.29, 12.68], [-6.42, -2.24, 15.58], [-7.97, -0.95, 15.58], [-4.86, -3.53, 15.58], [-3.71, -4.48, 18.49], [-5.27, -3.19, 18.49], [-7.56, -1.29, 18.49], [-6.43, -2.27, 21.36], [-7.98, -0.98, 21.52], [-4.88, -3.53, 21.18], [-8.21, -4.76, 25.2], [-5.08, -3.5, 23.8], [-7.7, -1.49, 24.49], [-8.27, -4.48, 6.7], [-9.84, -3.19, 6.69], [-3.0, -1.29, 6.66], [-1.86, -2.24, 9.7], [-3.42, -0.95, 9.68], [-9.42, -3.53, 9.69], [-8.27, -4.48, 12.68], [-9.83, -3.19, 12.68], [-3.0, -1.29, 12.68], [-1.85, -2.24, 15.58], [-3.41, -0.95, 15.58], [-9.42, -3.53, 15.58], [-8.27, -4.48, 18.49], [-9.83, -3.19, 18.49], [-3.0, -1.29, 18.49], [-1.89, -2.28, 21.5], [-3.42, -0.98, 21.49], [-9.46, -3.56, 21.54], [-3.94, -4.62, 24.98], [-9.51, -3.54, 26.23], [-3.08, -1.47, 24.5], [-2.86, -8.96, 6.7], [-4.42, -7.67, 6.69], [-6.71, -5.77, 6.66], [-5.57, -6.72, 9.7], [-7.13, -5.43, 9.68], [-4.0, -8.02, 9.69], [-2.86, -8.96, 12.68], [-4.41, -7.67, 12.68], [-6.71, -5.77, 12.68], [-5.56, -6.72, 15.58], [-7.12, -5.43, 15.58], [-4.0, -8.01, 15.58], [-2.86, -8.96, 18.49], [-4.41, -7.67, 18.49], [-6.71, -5.77, 18.49], [-5.55, -6.71, 21.47], [-7.11, -5.43, 21.42], [-4.0, -8.0, 21.49], [-4.63, -0.2, 24.49], [-4.46, -7.79, 24.41], [-6.9, -5.95, 24.27], [-7.42, -8.96, 6.7], [-8.98, -7.67, 6.69], [-2.15, -5.77, 6.66], [-10.13, -6.72, 9.7], [-2.57, -5.43, 9.68], [-8.56, -8.02, 9.69], [-7.42, -8.96, 12.68], [-8.97, -7.67, 12.68], [-2.15, -5.77, 12.68], [-10.12, -6.72, 15.58], [-2.56, -5.43, 15.58], [-8.57, -8.01, 15.58], [-7.42, -8.96, 18.49], [-8.97, -7.67, 18.49], [-2.15, -5.77, 18.49], [-10.1, -6.73, 21.57], [-2.53, -5.45, 21.68], [-8.56, -8.01, 21.5], [-0.08, -0.15, 24.43], [-9.05, -7.89, 24.48], [-2.87, -5.75, 26.35], [-9.77, -6.05, 44.61], [-8.92, -4.06, 45.19], [-6.63, -0.77, 43.26], [-8.8, -7.5, 43.16], [-9.56, -6.36, 41.26], [-2.75, -6.36, 41.3], [-9.62, -3.01, 39.39], [-8.8, -7.5, 39.39], [-9.55, -6.37, 37.5], [-8.87, -4.13, 37.5], [-6.63, -0.77, 35.61], [-8.8, -7.5, 35.61], [-9.55, -6.37, 33.72], [-2.74, -6.38, 33.72], [-6.63, -0.75, 31.86], [-8.81, -7.47, 31.8], [-9.54, -6.36, 29.84], [-2.72, -6.39, 29.96], [-6.82, -0.46, 28.5], [-8.81, -7.44, 27.91], [-6.77, -3.81, 44.61], [-5.92, -1.82, 45.19], [-6.49, -7.5, 43.26], [-5.81, -5.26, 43.16], [-6.56, -4.12, 41.26], [-8.88, -4.12, 41.3], [-6.63, -0.77, 39.39], [-5.8, -5.25, 39.39], [-6.56, -4.13, 37.5], [-5.87, -1.89, 37.5], [-6.49, -7.49, 35.61], [-5.8, -5.25, 35.61], [-6.56, -4.13, 33.72], [-8.87, -4.13, 33.72], [-6.49, -7.47, 31.86], [-5.82, -5.23, 31.81], [-6.56, -4.13, 29.86], [-8.88, -4.12, 29.88], [-6.67, -7.21, 28.52], [-5.82, -5.22, 27.97], [-3.78, -1.57, 44.61], [-5.78, -8.54, 45.19], [-3.5, -5.26, 43.26], [-2.81, -3.02, 43.16], [-3.57, -1.88, 41.26], [-5.89, -1.88, 41.3], [-6.49, -7.49, 39.39], [-2.81, -3.01, 39.39], [-3.56, -1.89, 37.5], [-5.73, -8.62, 37.5], [-3.49, -5.25, 35.61], [-2.81, -3.01, 35.61], [-3.56, -1.89, 33.72], [-5.87, -1.89, 33.72], [-3.5, -5.24, 31.84], [-2.81, -3.01, 31.83], [-3.56, -1.9, 29.9], [-5.87, -1.9, 29.97], [-3.57, -5.03, 28.34], [-2.92, -2.89, 27.95], [-3.64, -8.29, 44.61], [-2.79, -6.3, 45.19], [-9.62, -3.02, 43.26], [-8.94, -0.78, 43.16], [-3.43, -8.6, 41.26], [-5.75, -8.6, 41.3], [-3.49, -5.25, 39.39], [-8.94, -0.77, 39.39], [-3.42, -8.61, 37.5], [-2.74, -6.38, 37.5], [-9.62, -3.01, 35.61], [-8.94, -0.77, 35.61], [-3.42, -8.61, 33.72], [-5.73, -8.62, 33.72], [-9.61, -3.01, 31.81], [-8.95, -0.77, 31.82], [-3.41, -8.62, 29.88], [-5.72, -8.63, 29.99], [-9.81, -2.77, 28.25], [-8.98, -0.68, 27.95]], "largest_force_eV_per_A": 0.058}, "notes_on_the_results": {"warnings": ["The joined cell has rearranged, moving an atom of F in XeF₂ by 2.2 Å, and another search could end elsewhere.", "XeF₂ relaxed to a volume 9% under that of the measured structure from which it started."]}, "run_times": ["structure search with the learned potential PET-MAD and D3 (164 atoms): 303 s on 16 vCPUs (Intel Xeon).", "r²SCAN+rVV10 potentials and edges of a bulk crystal in our DFT code, 2 runs (2 to 3 atoms): 4 to 5 s each on 16 vCPUs (AMD EPYC).", "HSE06 band edges of a bulk crystal in our DFT code, 2 runs (2 to 3 atoms): 7 to 9 s each on 16 vCPUs (AMD EPYC, Intel Xeon).", "r²SCAN+rVV10 relaxation of a slab in our DFT code, 3 runs (80 to 164 atoms): 78 to 397 s each on 16 vCPUs (Intel Xeon).", "r²SCAN+rVV10 single point of a slab in our DFT code (164 atoms): 127 s on 60 vCPUs (AMD EPYC).", "r²SCAN+rVV10 single point of a slab in our DFT code, 2 runs (80 to 84 atoms): 88 to 107 s each on 16 vCPUs (Intel Xeon)."]}